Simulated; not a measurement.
{"formula": "VN", "space_group": "I4/mmm", "property": "sound speeds, the Debye temperature, and rough estimates of the thermal conductivity", "method": {"name": "Christoffel's equation for sound, starting from the crystal as relaxed in PBE+U (U = 2.4 eV on V)", "program": "dft", "run_in": "PBE+U", "by_quantity": ["Debye temperature, longitudinal speed of sound, transverse speed of sound: PBE+U, from the elastic constants"], "in_general": "The elastic constants, from strained cells in the ground state's own method, give the speeds and the Debye temperature. Cahill's model gives the conductivity of a glass, and Slack's formula a rough one for the crystal, with no scattering calculated and the anharmonicity guessed from Poisson's ratio. In our test on 51 measured crystals, with r²SCAN's elastic constants, Slack's was typically off by a factor of 2.6, either way. The ground state's own program gives the stresses. Our own scripts fit the elastic constants to them, and apply the published formulas."}, "values": {"longitudinal_sound_speed_of_a_polycrystal_in_km/s": 8.48, "shear_sound_speed_of_a_polycrystal_in_km/s": 4.99, "Debye_mean_of_the_sound_speeds_in_km/s": 5.45, "highest_sound_speed_in_any_direction_in_km/s": 9.81, "lowest_sound_speed_in_any_direction_in_km/s": 4.22, "acoustic_impedance_of_a_polycrystal_in_MRayl": 48.3, "Debye_temperature_from_the_elastic_constants_in_K": 767, "least_lattice_thermal_conductivity_at_300_K_by_Cahill's_model_in_W/(m_K)": 1.61, "lattice_thermal_conductivity_at_300_K_by_Slack's_formula_in_W/(m_K)": null}, "structure": {"cell": {"a": 2.941, "c": 4.376}, "sites": [["V", "2a", 0, 0, 0], ["N", "2b", 0, 0, 0.5]], "relaxed_in": "PBE+U (U = 2.4 eV on V)", "starting_structure": "a measured one from the Crystallography Open Database"}, "notes_on_the_results": {"notes": ["Sound, from the elastic constants by the DFT code's PBE+U: in a polycrystal 8.48 km/s lengthwise and 4.99 in shear, from a bulk modulus of 220 GPa, a shear modulus of 142 GPa and a density of 5.70 g/cm³. Its acoustic impedance is 48.3 MRayl.", "The three waves' speeds in km/s are 9.81, 4.59 and 4.22 along a; 8.73, 4.22 and 4.22 along c. Over all directions they range from 4.22 to 9.81.", "Debye temperature: 767 K, from a mean speed of 5.45 km/s, which is over the single crystal's directions and weights the slowest waves most.", "Cahill's model gives 1.61 W/(m K) at 300 K for the conductivity that its lattice would have as a glass, which is roughly the least that it could have.", "In PBE+U it is a metal, whose electrons carry and scatter heat, so Slack's estimate is left out."]}, "run_times": {"this_calculation": ["PBE+U relaxation in a fixed cell for the elastic constants, 5 runs (4 atoms, 10,625 k-points, spin-polarised, 1 step): 6 to 26 s each on 16 vCPUs (AMD EPYC), summing to 78 s."]}}